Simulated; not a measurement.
{"formula": "Mg3In4Sn4", "space_group": "C2/m", "property": "optical response and colour of a metal", "method": {"name": "r²SCAN", "program": "dft", "known_error": "In our tests on 21 metals, its reflectance near 633 nm missed the measured one by 4 percentage points in the median, but by 19 to 28 in copper, TiN and AuAl₂, and in an earlier test by 38 in VN."}, "notes": ["The spectrum is that of independent particles, without local fields or spin–orbit coupling. The free electrons' damping isn't calculated, but taken as 0.1 eV. The transitions between bands are smeared by 0.1 eV, and their lifetimes, which would smooth peaks and dips, are left out.", "A reflectance is a flat surface's at normal incidence, and the colour is that of its mirror reflection in daylight. They and ε are means over polarisations. The film is free-standing and has that mean ε, and the sunlight is AM1.5G. The sphere is far smaller than the wavelength, and a value for a range is a mean over photon energy. The dip is the lowest clear local minimum from 390 to 750 nm, and its place is only rough.", "The lowest plasmon is taken as the first energy at which ε₁ rises through zero with an ε₂ under 2, or under 5 if that zero is sharp. The strongest peak of energy loss can lie far higher. Over 8 eV ε₁ often grazes zero, so the plasmon can be many eV wide, and another zero could have counted. Its energy hasn't been tested against measurement.", "The remaining notes are on the crystal's structure and ground state.", "The crystal's structure is within 0.1 Å of space group Immm.", "r²SCAN puts grey tin, the reference for Sn, about 0.1 eV per atom too far below white tin, the metal (against the real difference in Mehl et al., arXiv:2010.07168). So a metal's formation energy can be about 0.1 eV too high for each Sn atom, as our fit to measured intermetallics also finds, with a wide scatter. That changes its energy above the hull only where elemental Sn is a competing phase."], "structure": {"cell": {"a": 41.503, "b": 4.327, "c": 3.123, "beta": 94.2}, "sites": [["Mg", "2a", 0, 0, 0], ["Mg", "4i", 0.3661, 0, 0.8676], ["In", "4i", 0.0924, 0, 0.5912], ["In", "4i", 0.2736, 0, 0.2759], ["Sn", "4i", 0.1729, 0, 0.6703], ["Sn", "4i", 0.4603, 0, 0.4613]], "relaxed_in": "r²SCAN", "starting_structure": "a calculated one from the Alexandria database"}, "values": {"unscreened_plasma_energy_of_free_electrons_eV": 6.52, "least_unscreened_plasma_energy_over_polarisations_eV": 5.49, "polarisation_of_plasmon_and_onset": "in the direction in which the crystal conducts best", "lowest_plasmon_eV": 12.22, "interband_onset_eV": null, "reflectance_percent": {"450 nm": 82, "550 nm": 80, "633 nm": 79, "650 nm": 80}, "permittivity_at_633_nm": {"ε1": -26, "ε2": 17}, "dip_in_reflectance": {"wavelength_nm": 600, "reflectance_percent": 77}, "interband_ε2": {"0.5 eV": 189, "0.75 eV": 109, "1 eV": 69, "1.25 eV": 43, "1.5 eV": 28, "2 eV": 16, "3 eV": 8.3, "5 eV": 2.4}, "plasmonic_quality_−ε1/ε2_at_633_nm": 1.6, "colour_CIELAB": {"L*": 92, "a*": -1, "b*": -1, "C*": 2}, "sunlight_absorbed_by_an_opaque_piece_percent": 17, "daylight_through_a_10_nm_film_percent": 17, "width_of_hyperbolic_range_eV": 0.0, "absorption_of_a_small_sphere_in_water_um2_per_um3": {"400 to 700 nm": 8.0, "700 to 1350 nm": 1.7}, "mean_interband_ε2_from_800_to_2500_nm": 80}, "ground_state": {"method": "r²SCAN", "program": "dft", "energy_above_hull_meV_per_atom": 79, "magnetic_order": "none"}, "notes_on_the_results": {"notes": ["The free electrons' plasma energy is 6.52 eV (7.8 along c, 6.0 along b and 5.5 perpendicular to the bc plane). The plasmon is given for light polarised in the direction in which the crystal conducts best. With the transitions between bands, the lowest plasmon lies at 12.22 eV, where that polarisation's ε₁ rises through zero and ε₂, with the free electrons' part, is 0.15.", "For light polarised in the direction in which the crystal conducts best, the ε₂ of the transitions between bands is already over 1 at 0.3 eV, the lowest energy that is looked at, so no onset is given. A clear window, in which it stays under 1 just above the plasmon, is looked for only where the plasmon lies under 5 eV.", "At 633 nm, by axis, ε is −40 + 19i perpendicular to the bc plane, −30 + 14i along c and −7.9 + 18i along b. Depending on the polarisation, the reflectance runs from 62 to 88%, a contrast of 26 points.", "The absorption of a small sphere of it in water has no strong, clear peak between 0.5 and 5 eV, but rises to 104 μm² per μm³ by 5 eV. The sphere's plasmon needs ε₁ near −3.5 and a small ε₂.", "The remaining notes are on the crystal's structure and ground state.", "The crystal's relaxation began in space group P-1 with 11 atoms in the primitive cell, and ended within 0.03 Å of the higher symmetry of space group C2/m."]}, "run_times": {"this_property": ["r²SCAN single point with independent-particle optics (11 atoms, 224 k-points, 56-point k-mesh for the optics, 151 bands, k·p interpolation between the k-points): 88 s on 16 vCPUs (AMD EPYC)."]}}